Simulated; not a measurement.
{"formula": "NaInF4", "space_group": "P3_1", "property": "spin–orbit splittings at the band edges", "method": {"name": "r²SCAN with spin–orbit coupling", "program": "dft", "known_error": "In our tests on 11 semiconductors with no atom heavier than tellurium, r²SCAN's split-off energies were typically 5% under the measured ones (in Carrier and Wei, arXiv:cond-mat/0403409), while its gaps are usually too narrow, and its spin splittings have had only one test against measurement (Sakano et al., arXiv:1205.3005)."}, "notes": ["The bands, and so the gap, were made self-consistent with spin–orbit coupling, with no atom moved.", "The remaining notes are on the crystal's structure and ground state.", "The gap of a halide in r²SCAN is typically 25 to 35% too narrow, by our tests."], "structure": {"cell": {"a": 7.603, "c": 9.371}, "sites": [["Na", "3a", 0.0058, 0.1721, 0], ["Na", "3a", 0.1644, 0.5001, 0.6971], ["In", "3a", 0.0329, 0.6914, 0.0235], ["In", "3a", 0.5017, 0.1518, 0.0297], ["F", "3a", 0.0087, 0.2315, 0.2464], ["F", "3a", 0.1511, 0.4717, 0.451], ["F", "3a", 0.1688, 0.5305, 0.9433], ["F", "3a", 0.1783, 0.0392, 0.4139], ["F", "3a", 0.3353, 0.2553, 0.1465], ["F", "3a", 0.3657, 0.3598, 0.5958], ["F", "3a", 0.5211, 0.3941, 0.9068], ["F", "3a", 0.5774, 0.1923, 0.7183]], "relaxed_in": "r²SCAN", "starting_structure": "a calculated one from the Materials Cloud three-dimensional crystals database, as copied in the data set Massive Atomic Diversity"}, "values": {"r²SCAN_gap_without_the_coupling_eV": 5.15, "r²SCAN_gap_with_the_coupling_eV": 5.16, "valence_top_at": "Γ", "conduction_bottom_at": "Γ", "valence_spin_splitting_meV": 0, "valence_spin_splitting_coefficient_α_eV_Å": "under 0.05", "conduction_spin_splitting_meV": 0, "conduction_spin_splitting_coefficient_α_eV_Å": "under 0.05"}, "ground_state": {"method": "r²SCAN", "program": "dft", "energy_above_hull_meV_per_atom": 0, "magnetic_order": "none"}, "notes_on_the_results": {"notes": ["Without the coupling, neither edge is a threefold level that lies clear of the other bands, so no split-off energy is given.", "Spins at the valence edge: the band's two branches lie within 1 meV of each other. Near Γ they have no splitting that is linear in k, or one with a coefficient under 0.05 eV Å. The fit gives about 0.015, which is too small to be resolved here.", "Spins at the conduction edge: the band's two branches lie within 1 meV of each other. Near Γ they have no splitting that is linear in k, or one with a coefficient under 0.05 eV Å."]}, "run_times": {"this_property": ["r²SCAN+SOC single point with band energies (36 atoms, 18 k-points, with a search for the band edges over many further k-points): 92 s on 16 vCPUs (AMD EPYC)."]}}